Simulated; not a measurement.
{"formula": "K3EuSb2O6", "space_group": "P-3m1", "property": "magnetic ordering temperature, exchange couplings and magnons", "method": {"name": "r²SCAN+U (U = 5.4 eV on Eu) linear response, with a classical Monte Carlo", "program": "The DFT code and UppASD 6.0.2", "known_error": "Our tests had too few crystals with such spins to give its error."}, "notes": ["These values belong to the calculated collinear order, which may well not be the real one, and another order would have others.", "The spins are turned slightly, with all the electrons free to relax, and the energy is mapped on E = −Σ J e·e over pairs of unit vectors, so a positive J favours parallel spins.", "The response is on a k-mesh of 100 points, with 132 empty bands and a smearing of 0.05 eV.", "The values leave out spin–orbit coupling.", "The remaining notes are on the crystal's structure and ground state.", "r²SCAN puts Eu's filled 4f levels too high, which narrows the gap of a compound of divalent Eu or closes it, and its volume can be 5% too small. It also binds trivalent Eu too weakly, by about 0.6 eV for each Eu atom beyond its usual error, in our test against measurement.", "Beside the open 4f shell of trivalent Ce, Eu or Yb, the gap in r²SCAN usually opens at the 4f levels, and was 4 to 8 times too narrow in our tests on five oxides.", "r²SCAN can choose the wrong magnetic order, or give one to a crystal that really has none."], "caution": "Some of these results are doubtful; see the notes after them.", "structure": {"cell": {"a": 6.125, "c": 7.106}, "sites": [["K", "1a", 0, 0, 0], ["K", "2d", "1/3", "2/3", 0.3566], ["Eu", "1b", 0, 0, 0.5], ["Sb", "2d", "1/3", "2/3", 0.8267], ["O", "6i", 0.1745, 0.8255, 0.694]], "relaxed_in": "r²SCAN", "starting_structure": "a guess, made by putting other elements into another crystal's structure, and relaxing or resizing it with learned potentials"}, "values": {"curie_temperature_K": null}, "ground_state": {"method": "r²SCAN", "program": "dft", "energy_above_hull_meV_per_atom": 0, "magnetic_order": "ferromagnetic", "kind_of_order_is_decided_in_this_method": false}, "notes_on_the_results": {"notes": ["In this calculation it is an insulator. Its spins are Eu 5.99 μB, with what they induce around them.", "No coupling reaches 0.01 meV, so its spins are as good as free, and there are no values.", "In our tests this response put near neighbours' couplings up to about 4 meV too far in favour of the order that it started from. With couplings as weak as these, that can decide whether the order is stable, and raise its temperature and its magnons' energies and speeds.", "The remaining notes are on the crystal's structure and ground state.", "Its Eu has a moment of about 6 μB, which marks it as trivalent, or nearly so. The real trivalent ion has no moment in its ground state, since its orbital moment, which is left out here, cancels its spin. r²SCAN also puts its one empty majority-spin 4f level at or just above the Fermi level, which closes any real gap or makes it far too narrow.", "The magnetic order is undecided, since the lowest states are too close to rank with confidence.", "The gap depends on the order: in r²SCAN and on the same k-points, another state, with opposed spins and no net moment, has a gap that is 0.07 eV wider."]}, "run_times": {"this_property": ["r²SCAN+U single point (12 atoms, 100 k-points, spin-polarised, light settings): 29 s on 4 vCPUs (Intel Xeon).", "r²SCAN+U single point with exchange couplings (12 atoms, 100 k-points, spin-polarised): 1.8 min on 16 vCPUs (Intel Xeon).", "Together these used 31 vCPU-minutes."]}}